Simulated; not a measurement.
{"formula": "GeSi3", "space_group": "P-4m2", "property": "core-level shift in X-ray photoemission", "of": {"line": "Ge 3d", "reference": "germanium, in space group 227"}, "method": {"name": "r²SCAN without spin–orbit coupling, with a core electron taken out of one atom in a supercell of 32 atoms, and the valence electrons relaxed (ΔSCF). Our own script subtracts the reference crystal's result", "program": "VASP 6.6.1, with our DFT code and pydefect 0.10.1 for a charged supercell's images", "known_error": "In our tests on 31 lines of mostly covalent crystals with a gap and no oxygen or halogen, it missed the measured shifts by 0.3 eV on average, usually too high, and by about 0.9 in diamond, AlN and ZnS, while in ionic oxides most shifts were about 1 eV too high."}, "notes": ["The hole leaves the supercell charged. The screening part includes a correction of +0.19 eV for its periodic images, with the electrons' permittivity of 12.3 that our DFT code gives in r²SCAN.", "Counted from the valence band's top, as the known error's measurements of such crystals are too, a shift tells as much of that top as of the atom's charge. Counted from the Fermi level, as most spectra are, the line would lie higher by up to that top's real distance from the conduction band. The top is r²SCAN's, whose error differs between kinds of state, so a small shift between two crystals with unlike tops may be the functional's.", "The reference is counted from its valence band's top, so the shift is higher than it would be from its Fermi level, by up to its gap. The reference's hole is corrected for its periodic images, and that is subtracted with it.", "A positive shift is a higher binding energy than the reference's. The initial-state part is from the level's depth in the ground state, and the screening part is positive where the hole is screened less well than in the reference. Satellites, vibrations and surfaces are left out.", "The level's depth is from the crystal's own cell, and the screening part from two runs of the supercell with the same settings, with the hole and without. There the hole's atom is a species of its own, and the others may have softer PAW files.", "The reference was calculated at its measured structure."], "values": {"binding_energy_from_the_valence_band_top_eV": 28.94, "binding_energy_shift_eV": -0.42, "initial_state_part_eV": -0.58, "screening_part_eV": 0.15, "counted_from": "the valence band's top", "reference_counted_from": "the valence band's top"}, "structure": {"cell": {"a": 3.885, "c": 5.493}, "sites": [["Ge", "1a", 0, 0, 0], ["Si", "1c", 0.5, 0.5, 0.5], ["Si", "2g", 0, 0.5, 0.2549]], "relaxed_in": "r²SCAN", "starting_structure": "an ordered model of a disordered alloy, made by putting other elements into a structure from the Materials Project or the Crystallography Open Database and relaxing it with the learned potential PET-OMat"}, "ground_state": {"method": "r²SCAN", "program": "our DFT code", "energy_above_hull_meV_per_atom": 8, "magnetic_order": "none"}, "notes_on_the_results": {"notes": ["The remaining notes are on the crystal's structure and ground state.", "At its size, the gap in r²SCAN is typically 20 to 40% too narrow, by our tests, and can be under half the real one."]}, "run_times": {"this_property": ["Our DFT code, r²SCAN DFPT permittivity and Born charges with their ground state, 2 runs: 6 s (2 atoms, 9×9×9 k-mesh, further k-points of its own for the field's response) and 27 s (4 atoms, 392 k-points, 2,304-point k-mesh for the density and further k-points of its own for the field's response) on 4 vCPUs (AMD EPYC).", "pydefect, image-charge correction, 2 runs: 2 to 3 s each on 4 vCPUs (AMD EPYC).", "Its runs, timed or not, include those on its reference."]}}